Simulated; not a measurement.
{"formula": "Na2TlInI6", "space_group": "R3", "property": "relaxed structure and formation energy", "method": {"name": "r²SCAN+rVV10", "program": "our DFT code"}, "notes": ["A learned potential took the relaxation's first steps, and DFT finished it. No distortion of lower symmetry was looked for, except any that an order of spins or orbitals brings, so the crystal may be unstable against one.", "The values with spin–orbit coupling rest on a further run, with no atom moved. All the others leave it out. In our tests on six compounds, our DFT code and VASP differed by 0.01 eV per atom on average in the coupling's effect on the formation energy.", "The hull is built from a list of measured and predicted phases of these elements, in the same method. Most of those were relaxed by a learned potential and then loosely by DFT, which in a few left the potential's cell as it was.", "Without spin–orbit coupling, which lowers free atoms of Tl, Pb, Bi and Po, the cohesive energy is too high.", "A label such as Na1 counts that element's sites, in the structure's order.", "The formation energy is relative to bcc Na, hcp Tl, fcc In and solid I₂.", "Our list of phases has no other structure of this formula, so none was compared.", "Without spin–orbit coupling, the gap in r²SCAN+rVV10 of a halide of Tl or Pb is typically about 10% too narrow.", "With spin–orbit coupling a gap in r²SCAN+rVV10 is usually too narrow, so it needn't be nearer the real one than the gap without."], "values": {"formation_energy_eV_per_atom": -0.936, "energy_above_hull_meV_per_atom": 53, "cohesive_energy_eV_per_atom": 2.53, "band_gap_eV": 1.79, "gap_is_direct": false, "least_direct_gap_eV": 1.96, "density_g_per_cm3": 4.8, "volume_Å3_per_atom": 39.0, "magnetic_order": "none", "formation_energy_with_spin_orbit_eV_per_atom": -0.911, "band_gap_with_spin_orbit_eV": 1.64, "least_direct_gap_with_spin_orbit_eV": 1.8, "dimensions_of_bonding": 3, "is_polar": true, "nearest_neighbours_Å": {"In–I": 2.93, "Na–I": 3.13, "Tl–I": 3.34}, "neighbours": {"Na1": "6 I (3 at 3.13 and 3 at 3.20 Å) [NaI₆ octahedron, angles 80 to 94°]", "Na2": "6 I (3 at 3.17 and 3 at 3.25 Å) [NaI₆ octahedron, angles 77 to 97°]", "Tl": "6 I (3 at 3.34 and 3 at 3.52 Å) [TlI₆ octahedron, angles 84 to 99°]", "In": "6 I (3 at 2.93 and 3 at 2.95 Å) [InI₆ octahedron, angles 87 to 94°]", "I1": "1 In at 2.93 Å, 2 Na at 3.17 and 3.20 Å and 1 Tl at 3.52 Å", "I2": "1 In at 2.95 Å, 2 Na at 3.13 and 3.25 Å and 1 Tl at 3.34 Å"}, "shortest_distances_of_other_pairs_Å": {"Na–Tl": 3.96}, "lowest_mixture_of_other_formulas": [{"formula": "TlInI4", "space_group": "P2_1/c", "share_of_atoms": 0.6, "formation_energy_eV_per_atom": -0.666, "structure_is_by_analogy": true}, {"formula": "NaI", "space_group": "Fm-3m", "share_of_atoms": 0.4, "formation_energy_eV_per_atom": -1.472, "structure_is_from": "the Materials Project"}], "energy_above_that_mixture_meV_per_atom": 53}, "structure": {"cell": {"a": 7.869, "c": 21.815}, "sites": [["Na", "3a", 0, 0, 0], ["Na", "3a", 0, 0, 0.4849], ["Tl", "3a", 0, 0, 0.1817], ["In", "3a", 0, 0, 0.6702], ["I", "9b", 0.0028, 0.3106, 0.7451], ["I", "9b", 0.0282, 0.7173, 0.5882]], "relaxed_in": "r²SCAN+rVV10", "before_relaxation": {"source": "a calculated one from the Alexandria database", "space_group": "R3", "cell": {"a": 8.075, "c": 22.159}, "sites": [["Na", "3a", 0, 0, 0], ["Na", "3a", 0, 0, 0.4854], ["Tl", "3a", 0, 0, 0.1868], ["In", "3a", 0, 0, 0.6742], ["I", "9b", 0.0102, 0.3118, 0.7479], ["I", "9b", 0.0243, 0.721, 0.5915]]}}, "notes_on_the_results": {"notes": ["Through its 6 I, Na1 shares a face with 1 Tl, edges with 3 In, and corners with 6 Na (Na–I–Na 124 to 142°) and 3 Tl. Through its 6 I, Na2 shares a face with 1 In, edges with 3 Tl, and corners with 6 Na (Na–I–Na 124 to 142°) and 3 In. Through its 6 I, Tl shares a face with 1 Na, edges with 3 Na, and corners with 3 Na and 6 In. Through its 6 I, In shares a face with 1 Na, edges with 3 Na, and corners with 3 Na and 6 Tl.", "No moments survive from a start with parallel spins.", "The band gap is indirect, from a point near k = (0, 0.42, 1.01) to the zone-boundary point k = (0.5, 0, 0.5). The least direct gap lies at a point near k = (0.44, −0.15, 0.36). Here k is in the reciprocal axes of the conventional cell."], "on_the_method": {"known_error": "On compounds with a large volume per atom in our tests, it missed measured formation enthalpies by 0.06 eV per atom and volumes by 1.7% on average. Its competing phases and elements may have used any of our builds. Put on one zero, their energies agreed within 0.13 meV per atom in nine of ten, but about one magnetic run in fifty ended in another state."}}, "run_times": {"relaxation_and_ground_state": ["The learned potential PET-MAD, first guess at the structure, which DFT may not use (10 atoms): 10 s on 4 vCPUs (Intel Xeon).", "Our DFT code, r²SCAN+rVV10 single point, 2 runs (10 atoms): 8 s (16 k-points) and 25 s (25 k-points, spin-polarised) on 4 vCPUs (Intel Xeon).", "Our DFT code, r²SCAN+rVV10 relaxation (10 atoms, 25 k-points, 7 steps): 49 s on 4 vCPUs (Intel Xeon).", "Our DFT code, r²SCAN+rVV10 relaxation (10 atoms, 100 k-points, 2 steps): 17 s on 16 vCPUs (Intel Xeon).", "Our DFT code, r²SCAN+rVV10 single point with band energies, 3 runs (10 atoms, 3×3×3 k-mesh): from 11 s (bands at 42 k-points) to 31 s (bands at 105 k-points) on 16 vCPUs (Intel Xeon), summing to 57 s.", "Our DFT code, r²SCAN+rVV10 single point with band energies (10 atoms, 3×3×3 k-mesh, bands at 21 k-points): 21 s on 4 vCPUs (Intel Xeon).", "Our DFT code, r²SCAN+rVV10+SOC single point with band energies, 2 runs (10 atoms, 16 k-points): 16 s (with a search for the band edges over many further k-points) and 18 s (bands at 11 k-points) on 16 vCPUs (AMD EPYC).", "Together these used 36 vCPU-minutes."]}}